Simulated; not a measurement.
{"formula": "Mg3NiCu2", "space_group": "Cmmm", "property": "relaxed structure and formation energy", "method": {"name": "r²SCAN", "program": "dft", "known_error": "On alloys and other crystals with few anions or none in our tests, it missed measured formation enthalpies by 0.05 eV per atom and volumes by 1.5% on average. Its competing phases and elements may have used any of our builds. Put on one zero, their energies agreed within 0.13 meV per atom in nine of ten, but about one magnetic run in fifty ended in another state."}, "notes": ["A learned potential took the relaxation's first steps, and DFT finished it. No distortion of lower symmetry was looked for, except any that an order of spins or orbitals brings, so the crystal may be unstable against one.", "The hull is built from a list of measured and predicted phases of these elements, in the same method. Most of those were relaxed by a learned potential and then loosely by DFT, which in a few left the potential's cell as it was.", "In our tests the cohesive energies of 22 transition metals missed by 0.4 eV per atom on average, and a compound carries its elements' errors in proportion.", "The states at the Fermi level are averaged over about 0.1 eV.", "A label such as Mg1 counts that element's sites, in the structure's order.", "The formation energy is relative to hcp Mg, ferromagnetic fcc Ni and fcc Cu.", "Our list of phases has no other structure of this formula, so none was compared."], "values": {"formation_energy_eV_per_atom": -0.063, "energy_above_hull_meV_per_atom": 62, "cohesive_energy_eV_per_atom": 2.99, "band_gap_eV": 0.0, "states_at_fermi_level_per_eV_per_atom": 0.37, "unenhanced_sommerfeld_coefficient_mJ_per_K2_per_mol_of_atoms": 0.88, "density_g_per_cm3": 4.88, "volume_Å3_per_atom": 14.68, "magnetic_order": "none", "dimensions_of_bonding": 3, "is_polar": false, "nearest_neighbours_Å": {"Mg–Ni": 2.62, "Mg–Cu": 2.67}, "neighbours": {"Mg1": "4 Ni at 2.67 Å, 4 Cu at 2.69 Å and 6 Mg (4 at 3.04 and 2 at 3.08 Å)", "Mg2": "2 Ni at 2.62 Å, 6 Cu (4 at 2.67 and 2 at 2.70 Å) and 6 Mg (2 at 3.04, 2 at 3.08 and 2 at 3.17 Å)", "Ni": "8 Mg (4 at 2.62 and 4 at 2.67 Å), 2 Ni at 3.08 Å and 4 Cu at 3.10 Å", "Cu": "8 Mg (4 at 2.67, 2 at 2.69 and 2 at 2.70 Å), 4 Cu (2 at 3.05 and 2 at 3.08 Å) and 2 Ni at 3.10 Å"}, "lowest_mixture_of_other_formulas": [{"formula": "Mg2NiCu3", "space_group": "R-3m", "share_of_atoms": 0.5, "formation_energy_eV_per_atom": -0.137, "structure_is_from": "Alexandria"}, {"formula": "Mg4NiCu", "space_group": "P6_222", "share_of_atoms": 0.5, "formation_energy_eV_per_atom": -0.113, "structure_is_from": "the Materials Project"}], "energy_above_that_mixture_meV_per_atom": 62}, "structure": {"cell": {"a": 4.36, "b": 13.098, "c": 3.084}, "sites": [["Mg", "2a", 0, 0, 0], ["Mg", "4i", 0, 0.3379, 0], ["Ni", "2c", 0.5, 0, 0.5], ["Cu", "4j", 0, 0.1683, 0.5]], "relaxed_in": "r²SCAN", "before_relaxation": {"source": "a calculated one from the Alexandria database", "space_group": "Cmmm", "cell": {"a": 4.344, "b": 13.086, "c": 3.193}, "sites": [["Mg", "2a", 0, 0, 0], ["Mg", "4i", 0, 0.3377, 0], ["Ni", "2c", 0.5, 0, 0.5], ["Cu", "4j", 0, 0.1686, 0.5]]}}, "notes_on_the_results": {"notes": ["Weak moments appear on a coarse mesh of k-points, but not on the finest."]}, "run_times": {"relaxation_and_ground_state": ["The learned potential PET-OMat, first guess at the structure, which DFT may not use (6 atoms): 12 s on 4 vCPUs (AMD EPYC).", "r²SCAN single point, 10 runs: from 8 s (6 atoms, 96 k-points, spin-polarised) to 35 s (12 atoms, 180 k-points, spin-polarised, light settings) on 4 vCPUs (AMD EPYC), summing to 3.6 min.", "r²SCAN single point, 2 runs (12 atoms, 192 k-points, spin-polarised, light settings): 13 to 15 s each on 16 vCPUs.", "r²SCAN relaxation, 3 runs (6 atoms): from 7 s (972 k-points, 4 steps) to 14 s (432 k-points, spin-polarised, 5 steps) on 16 vCPUs (AMD EPYC), summing to 33 s.", "r²SCAN single point with band energies (6 atoms, 486 k-points, bands at 375 k-points): 8 s on 16 vCPUs (AMD EPYC).", "Together these used 34 vCPU-minutes."]}}